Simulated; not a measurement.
{"formula": "Zr2CoRhBi2", "space_group": "Pm", "property": "spin–orbit splittings at the band edges", "method": {"name": "r²SCAN with spin–orbit coupling", "program": "dft", "known_error": "In our tests on 11 semiconductors with no atom heavier than tellurium, r²SCAN's split-off energies were typically 5% under the measured ones (in Carrier and Wei, arXiv:cond-mat/0403409), while its gaps are usually too narrow, and its spin splittings have had only one test against measurement (Sakano et al., arXiv:1205.3005)."}, "notes": ["The bands, and so the gap, were made self-consistent with spin–orbit coupling, with no atom moved.", "Coordinates of k are in the reciprocal axes of the conventional cell.", "The remaining notes are on the crystal's structure and ground state.", "r²SCAN puts the magnetic metals Cr, Fe and Co too low in energy beside many of their compounds, so one that has been made can seem unstable, most of all where that element is among its competing phases."], "caution": "Some of these results are doubtful; see the notes after them.", "values": {"r²SCAN_gap_without_the_coupling_eV": 0.89, "r²SCAN_gap_with_the_coupling_eV": 0.81, "valence_top_at": "Γ", "conduction_bottom_at": "near k = (0.5, 0.46, −0.5)", "valence_spin_splitting_meV": 0, "valence_spin_splitting_coefficient_α_eV_Å": 0.06, "conduction_spin_splitting_meV": 19, "conduction_spin_splitting_coefficient_α_eV_Å": 0.16}, "structure": {"cell": {"a": 7.722, "b": 4.451, "c": 14.776, "beta": 99.9}, "sites": [["Zr", "1a", 0, 0, 0], ["Zr", "1a", 0.2447, 0, 0.7513], ["Zr", "1a", 0.4937, 0, 0.502], ["Zr", "1a", 0.7468, 0, 0.2444], ["Zr", "1b", 0.0025, 0.5, 0.5029], ["Zr", "1b", 0.2459, 0.5, 0.2448], ["Zr", "1b", 0.4996, 0.5, 0.0021], ["Zr", "1b", 0.7549, 0.5, 0.7538], ["Co", "1a", 0.1859, 0, 0.5647], ["Co", "1a", 0.6864, 0, 0.0623], ["Co", "1a", 0.9391, 0, 0.8149], ["Co", "1b", 0.1863, 0.5, 0.0615], ["Rh", "1a", 0.4328, 0, 0.3093], ["Rh", "1b", 0.4362, 0.5, 0.8144], ["Rh", "1b", 0.6861, 0.5, 0.5653], ["Rh", "1b", 0.9358, 0.5, 0.3094], ["Bi", "1a", 0.1234, 0, 0.3794], ["Bi", "1a", 0.3713, 0, 0.1192], ["Bi", "1a", 0.6326, 0, 0.8786], ["Bi", "1a", 0.8813, 0, 0.6295], ["Bi", "1b", 0.119, 0.5, 0.8779], ["Bi", "1b", 0.3662, 0.5, 0.625], ["Bi", "1b", 0.6236, 0.5, 0.3753], ["Bi", "1b", 0.8724, 0.5, 0.119]], "relaxed_in": "r²SCAN", "starting_structure": "a calculated one from the Open Quantum Materials Database"}, "ground_state": {"method": "r²SCAN", "program": "dft", "energy_above_hull_meV_per_atom": 10, "magnetic_order": "none"}, "notes_on_the_results": {"notes": ["In so narrow a gap the coupling may have inverted the bands, which this calculation doesn't check.", "Without the coupling, neither edge is a threefold level that lies clear of the other bands, so no split-off energy is given.", "Spins at the valence edge: the band's two branches lie within 1 meV of each other. Near Γ they part by 2αk, with a linear coefficient α of 0.06 eV Å along [0 1 0], under 0.05 roughly along [1 0 0], and next to nothing at right angles to both. The spins keep mostly to one axis, along [1 0 3]. Their component along it makes up 100% of their squared length, with each direction of k weighted by its splitting squared. But the spin–orbit field that splits the branches keeps less to one axis than the spins do, since they follow it more fully along some axes than along others. The field's share, which is the largest α² over the sum of α² along α's three principal axes, is 87%, and counts as the overall share. Rashba's pattern makes up 51% of the spins' squared length, with the same weights.", "Spins at the conduction edge: the band's two branches lie 19 meV apart. The edge lies 0.059 Å⁻¹ from the zone-boundary point k = (0.5, 0.5, −0.5), where time reversal makes them meet, and 2.8 meV lower than the band there. Near that point they part by 2αk, with a linear coefficient α of 0.16 eV Å roughly across [3 0 1] and next to nothing along it. The spins turn the opposite way to k as k goes round the point, in Dresselhaus's pattern. Their component along any one axis makes up at most 52% of their squared length, with each direction of k weighted by its splitting squared. Rashba's pattern makes up 0% of the spins' squared length, with the same weights.", "The remaining notes are on the crystal's structure and ground state.", "Spin–orbit coupling narrows the gap in r²SCAN little, if at all. In our tests on such compounds of Pb, Bi or Po, that gap was typically 20 to 30% narrower than HSE06's, which may itself be too wide."]}, "run_times": {"this_property": ["r²SCAN+SOC single point with band energies (24 atoms, 36 k-points, with a search for the band edges over many further k-points): 5.8 min on 16 vCPUs (AMD EPYC)."]}}